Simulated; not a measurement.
{"formula": "BaMg2Si2", "space_group": "P4/nmm", "property": "electric field gradients and quadrupole couplings", "method": {"name": "r²SCAN", "program": "dft", "known_error": "In our tests on 74 crystals, 83 quadrupole couplings of various elements lay typically 10% from the measured ones, and within 25% four times in five, though small ones can be far off."}, "notes": ["The gradients are for atoms at rest. Vzz is the tensor's principal value of largest size. A coupling is the size of eQVzz/h, for the isotope's tabulated quadrupole moment Q (Stone, IAEA, INDC(NDS)-0833, 2021). A site's number counts its element's sites in the structure's order."], "values": {"sites": {"Ba1": {"Vzz_1e21_V_per_m2": 7.6, "asymmetry": 0.0, "isotope": "137Ba", "quadrupole_coupling_size_MHz": 43.4, "highest_NQR_line_MHz": 21.7}, "Ba2": {"Vzz_1e21_V_per_m2": 2.38, "asymmetry": 0.0, "isotope": "137Ba", "quadrupole_coupling_size_MHz": 13.6, "highest_NQR_line_MHz": 6.8}, "Mg1": {"Vzz_1e21_V_per_m2": -0.28, "asymmetry": 0.0, "Vzz_axis": "along c", "isotope": "25Mg", "quadrupole_coupling_size_MHz": 1.35, "highest_NQR_line_MHz": 0.404}, "Mg2": {"Vzz_1e21_V_per_m2": -0.61, "asymmetry": 0.0, "Vzz_axis": "along c (towards a neighbouring Si)", "isotope": "25Mg", "quadrupole_coupling_size_MHz": 2.92, "highest_NQR_line_MHz": 0.876}, "Mg3": {"Vzz_1e21_V_per_m2": 0.63, "asymmetry": 0.6, "Vzz_axis": "at right angles to c", "isotope": "25Mg", "quadrupole_coupling_size_MHz": 3.05, "highest_NQR_line_MHz": 0.863}, "Si1": {"Vzz_1e21_V_per_m2": -6.69, "asymmetry": 0.0}, "Si2": {"Vzz_1e21_V_per_m2": 0.64, "asymmetry": 0.0}, "Si3": {"Vzz_1e21_V_per_m2": 3.04, "asymmetry": 0.0}, "Si4": {"Vzz_1e21_V_per_m2": 2.16, "asymmetry": 0.0}}}, "structure": {"origin_choice": 2, "cell": {"a": 4.653, "c": 22.255}, "sites": [["Ba", "2c", 0.25, 0.25, 0.1273], ["Ba", "2c", 0.25, 0.25, 0.6201], ["Mg", "2a", 0.75, 0.25, 0], ["Mg", "2c", 0.25, 0.25, 0.4363], ["Mg", "4f", 0.75, 0.25, 0.2492], ["Si", "2b", 0.75, 0.25, 0.5], ["Si", "2c", 0.25, 0.25, 0.3144], ["Si", "2c", 0.25, 0.25, 0.8219], ["Si", "2c", 0.25, 0.25, 0.9314]], "relaxed_in": "r²SCAN", "starting_structure": "a guess, made by putting other elements into another crystal's structure, and relaxing or resizing it with learned potentials"}, "ground_state": {"method": "r²SCAN", "program": "dft", "energy_above_hull_meV_per_atom": 24, "magnetic_order": "none"}, "notes_on_the_results": {"notes": ["At Ba1, Ba2, Si1, Si2, Si3 and Si4, a coarser mesh of k-points may change the gradient by up to a quarter, or by 0.04 × 10²¹ V/m² where it is small.", "The remaining notes are on the crystal's structure and ground state.", "The crystal lies 24 meV per atom above another structure of this formula, a measured one (COD 7222654) in space group I4/mmm."]}, "run_times": {"this_property": ["r²SCAN single point with electric field gradients, 2 runs (20 atoms): 10 s (256 k-points) and 14 s (392 k-points) on 16 vCPUs (AMD EPYC)."]}}